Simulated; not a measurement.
{"formula": "C28H28Br2N4O10Zn", "space_group": "P-1", "property": "Bader charges", "method": {"name": "r²SCAN+rVV10, with Bader's analysis of the density", "program": "our DFT code", "known_error": "In our tests on over 100 crystals, our DFT code's and VASP's mean charges of an element differed by 0.01 e in the median, and by about 0.3 e at most, in perchlorates, where our DFT code's match a calculation with all the electrons."}, "notes": ["Sites are numbered by element in the order of the structure's list, and are given only where an element's atoms differ by 0.05 e or more.", "A Bader charge is not an oxidation state: in a salt it's usually smaller, and in an alloy it also counts how the atoms share the space.", "Our own script averages the atoms' charges, and gives any maximum of the density on a bond between two like atoms of a non-metal or metalloid to those atoms.", "The remaining notes are on the crystal's structure and ground state.", "In a crystal of molecules, the gap in r²SCAN+rVV10 was typically 35 to 45% narrower than by G₀W₀ in our tests."], "structure": {"cell": {"a": 7.928, "b": 10.024, "c": 10.257, "alpha": 65.56, "beta": 74.07, "gamma": 81.4}, "sites": [["N", "2i", 0.0272, 0.5849, 0.7529], ["N", "2i", 0.1592, 0.1423, 0.0136], ["H", "2i", 0.0494, 0.7548, 0.8907], ["H", "2i", 0.0182, 0.4647, 0.6287], ["H", "2i", 0.0685, 0.6882, 0.7104], ["H", "2i", 0.0526, 0.8108, 0.2393], ["H", "2i", 0.1093, 0.1512, 0.4723], ["H", "2i", 0.1564, 0.3854, 0.7536], ["H", "2i", 0.1351, 0.7253, 0.1329], ["H", "2i", 0.2214, 0.5432, 0.591], ["H", "2i", 0.3099, 0.9425, 0.2581], ["H", "2i", 0.3793, 0.0516, 0.9149], ["H", "2i", 0.3906, 0.7894, 0.7636], ["H", "2i", 0.461, 0.4032, 0.0239], ["H", "2i", 0.4138, 0.7854, 0.0802], ["H", "2i", 0.4987, 0.7219, 0.3604], ["Zn", "1a", 0, 0, 0], ["C", "2i", 0.0921, 0.2421, 0.0705], ["C", "2i", 0.1101, 0.4889, 0.6777], ["C", "2i", 0.1189, 0.4506, 0.1387], ["C", "2i", 0.1784, 0.0295, 0.6884], ["C", "2i", 0.1958, 0.3392, 0.0759], ["C", "2i", 0.2493, 0.9919, 0.4508], ["C", "2i", 0.2705, 0.9471, 0.5955], ["C", "2i", 0.3332, 0.134, 0.9608], ["C", "2i", 0.3311, 0.9092, 0.3675], ["C", "2i", 0.3753, 0.8222, 0.6526], ["C", "2i", 0.3761, 0.3305, 0.0203], ["C", "2i", 0.4353, 0.7859, 0.425], ["C", "2i", 0.4462, 0.2256, 0.9627], ["C", "2i", 0.4568, 0.7437, 0.5673], ["O", "2i", 0.0911, 0.1464, 0.6289], ["O", "2i", 0.1307, 0.8194, 0.1426], ["O", "2i", 0.1514, 0.1116, 0.3922], ["O", "2i", 0.1889, 0.978, 0.8209], ["O", "2i", 0.1886, 0.57, 0.091], ["Br", "2i", 0.4023, 0.4266, 0.3515]], "relaxed_in": "r²SCAN+rVV10", "starting_structure": "a measured one from the Crystallography Open Database"}, "values": {"mean_charges_e": {"N": -1.31, "H": 0.23, "Zn": 1.39, "C": 0.36, "O": -1.25, "Br": -0.1}, "charges_of_unlike_sites_e": {"N1": -1.28, "N2": -1.34, "H1": 0.11, "H2": 0.04, "H3": 0.45, "H4": 0.64, "H5": 0.64, "H6": 0.05, "H7": 0.64, "H8": 0.06, "H9": 0.08, "H10": 0.11, "H11": 0.1, "H12": 0.1, "H13": 0.13, "H14": 0.07, "C1": 0.56, "C2": 0.35, "C3": 1.53, "C4": 1.7, "C5": 0.0, "C6": 0.61, "C7": -0.02, "C8": 0.51, "C9": -0.01, "C10": 0.0, "C11": -0.01, "C12": 0.0, "C13": -0.03, "C14": -0.12, "O1": -1.25, "O2": -1.27, "O3": -1.22, "O4": -1.28, "O5": -1.25}, "mean_basin_volumes_Å3": {"N": 13.4, "H": 5.0, "Zn": 8.9, "C": 9.5, "O": 16.5, "Br": 36.3}}, "ground_state": {"method": "r²SCAN+rVV10", "program": "our DFT code", "energy_above_hull_meV_per_atom": 207, "magnetic_order": "none"}, "notes_on_the_results": {"notes": ["The remaining notes are on the crystal's structure and ground state.", "Its volume ends 6% smaller than in the measured structure from which it began. The calculation leaves out thermal and zero-point expansion."]}, "run_times": {"this_property": ["Our DFT code, r²SCAN+rVV10 single point with Bader charges (73 atoms, 60 k-points): 52 s on 16 vCPUs (AMD EPYC)."]}}